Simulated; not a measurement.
{"formula": "ReB4", "space_group": "P6_3/mmc", "property": "relaxed structure and ground state", "method": {"name": "optB86b-vdW", "program": "VASP 6.6.1", "in_general": "The crystal is relaxed with density functional theory in VASP, a plane-wave PAW code, using optB86b-vdW, a nonlocal van der Waals functional, with spin. DFT starts from a learned potential's guess (PET-MAD or PET-OMat) where that lies near the starting structure, and from the starting structure too where the guess goes far. A few collinear magnetic orders are tried wherever a moment survives, and the relaxation keeps the starting symmetry unless such an order lowers it. All this is at 0 K, for perfectly ordered crystals, without zero-point energy, spin–orbit coupling or a Hubbard U. VASP gives the energies, forces and stresses, and our own optimiser moves the atoms and the cell, with the stress corrected for the finite cutoff."}, "values": {"volume_Å3_per_atom": 8.06, "density_g_per_cm3": 9.45, "formation_energy_eV_per_atom": -0.184, "band_gap_eV": 0.0, "magnetic_order": "none"}, "structure": {"cell": {"a": 2.932, "c": 10.829}, "sites": [["Re", "2c", "1/3", "2/3", 0.25], ["B", "4f", "1/3", "2/3", 0.042], ["B", "4f", "1/3", "2/3", 0.6153]], "relaxed_in": "optB86b-vdW", "starting_structure": "a guess, made by putting its elements into the structure of WB4 from the Open Quantum Materials Database", "before_relaxation": {"space_group": "P6_3/mmc", "cell": {"a": 2.951, "c": 10.999}, "sites": [["Re", "2c", "1/3", "2/3", 0.25], ["B", "4f", "1/3", "2/3", 0.0454], ["B", "4f", "1/3", "2/3", 0.6109]]}}, "notes_on_the_results": {"notes": ["Relaxed ReB₄: space group P6_3/mmc, 10 atoms in the primitive cell, 8.06 Å³ per atom, 9.45 g/cm³", "Neighbours: Re has 8 B (6 at 2.23 and 2 at 2.25 Å) and 6 Re at 2.93 Å. B1 has 7 B (1 at 1.70, 3 at 1.87 and 3 at 1.92 Å) and 1 Re at 2.25 Å. B2 has 4 B (1 at 1.70 and 3 at 1.87 Å) and 3 Re at 2.23 Å.", "Formation energy: −0.184 eV per atom, from hcp Re (space group P6_3/mmc) and α-rhombohedral B (space group R-3m).", "Magnetism: no moments survive from a start with parallel spins.", "Band gap (optB86b-vdW): none, so it is a metal. The density of states at the Fermi level, averaged over about 0.1 eV, is 0.20 per eV per atom."]}, "run_times": {"this_calculation": ["The learned potential PET-MAD, first guess at the structure, which DFT may not use (10 atoms): 10 s on 4 vCPUs (AMD EPYC).", "VASP, optB86b-vdW single point, 2 runs (10 atoms): 75 s (72 k-points, spin-polarised, light settings) and 98 s (784 k-points) on 16 vCPUs (AMD EPYC).", "The learned potential PET-OMat, finite-difference Hessian to precondition DFT's relaxation, 2 runs (10 atoms): 8 to 9 s each on 4 vCPUs (AMD EPYC).", "VASP, optB86b-vdW relaxation, 2 runs (10 atoms): 84 s (300 k-points, 4 steps) and 2.5 min (784 k-points, 3 steps) on 16 vCPUs (AMD EPYC).", "VASP, optB86b-vdW single point with band energies (10 atoms, 676 k-points, bands at 125 k-points): 54 s on 16 vCPUs (AMD EPYC).", "Together these used 2.1 vCPU-hours."]}}